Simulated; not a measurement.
{"formula": "MnCrS4", "space_group": "C2/m", "property": "orbital make-up of the electronic states", "method": {"name": "r²SCAN+rVV10, with Löwdin's projections of the states", "program": "our DFT code", "known_error": "In our tests on 61 crystals, our DFT code and VASP agreed within 0.05 eV on a centre and 1 point on a share nine times in ten, but another choice of orbitals often changes a share by 10 to 60% of itself, and typically moves a centre by 0.1 eV, or by 0.3 for an early metal's d and 0.7 for a metal's p."}, "notes": ["Our DFT code projects the states on free atoms' orbitals, made orthogonal by Löwdin's method, and our own script averages over energy, so counts and shares are approximate.", "A shell's centre is the mean energy of the middle 80% of its filled states, over all its element's atoms, and its marks are the means around their 10% and 90% points. Its count includes its share of the bonds, so a formally empty shell has one too.", "Energies are from the Fermi level, and states are counted down to −12 eV, or −17 for Cr 3d and S 3p. A shell may have gaps between its marks, so its centre is a mean and needn't be a level. Weight in a distant band can pull a mark far out, and the centre too.", "Densities of states are of both spins, and are converged to about 5%, except beside narrow peaks and in dips. Those at the Fermi level are averaged over about 0.1 eV, so beside a steep edge they take in its tail.", "The rest of the states lies in shells that aren't named, such as most elements' outer s, or in no orbital, as between the atoms. Most metals' empty p shells aren't projected on, so their neighbours' counts and shares take in part of that weight.", "The remaining notes are on the crystal's structure and ground state.", "Without a U, r²SCAN+rVV10 can turn an insulating sulfide or selenide with moments into a metal, as r²SCAN did GaV₄S₈ in our tests, though most such metals had no gap in HSE06 either.", "r²SCAN+rVV10 can give a metal moments that are too large, or that the real one lacks, and can choose the wrong order."], "values": {"filled_shells": {"Mn 3d": {"electrons_per_atom": 5.3, "centre_eV": -3.45, "lower_mark_eV": -5.0, "upper_mark_eV": -1.7}, "Cr 3d": {"electrons_per_atom": 4.8, "centre_eV": -2.3, "lower_mark_eV": -6.0, "upper_mark_eV": -0.6}, "S 3p": {"electrons_per_atom": 4.5, "centre_eV": -3.06, "lower_mark_eV": -5.2, "upper_mark_eV": -0.9}}, "states_at_the_fermi_level_per_eV_per_atom": 0.36, "mean_states_per_eV_per_atom_in_ranges_from_the_fermi_level": {"−1.5 to 0 eV": 0.64, "−0.3 to 0 eV": 0.39, "0 to 0.3 eV": 0.37, "0 to 1.5 eV": 0.3}, "shares_at_the_fermi_level_percent": {"S 3p": 68, "Cr 3d": 25, "Mn 3d": 3, "the rest": 3}, "states_at_the_fermi_level_per_eV_per_atom_of_its_element": {"Mn 3d": 0.067, "Cr 3d": 0.55, "S 3p": 0.37}}, "structure": {"cell": {"a": 12.137, "b": 3.373, "c": 5.846, "beta": 118.65}, "sites": [["Mn", "2a", 0, 0, 0], ["Cr", "2d", 0, 0.5, 0.5], ["S", "4i", 0.1234, 0, 0.4532], ["S", "4i", 0.3772, 0, 0.0409]], "relaxed_in": "r²SCAN+rVV10", "starting_structure": "a calculated one from the Alexandria database"}, "ground_state": {"method": "r²SCAN+rVV10", "program": "our DFT code", "energy_above_hull_meV_per_atom": 58, "magnetic_order": "ferromagnetic"}, "notes_on_the_results": {"notes": ["Within 1.5 eV of the Fermi level the density of states, per eV and atom and averaged over about 0.1 eV, is highest (0.96) at −1.20 eV. Within 1.5 eV of the Fermi level it is lowest (0.066) at +0.70 eV."]}, "run_times": {"this_property": ["Our DFT code, r²SCAN+rVV10 single point with density of states (6 atoms, 847 k-points, 5,200-point k-mesh for the density of states, spin-polarised): 67 s on 16 vCPUs (AMD EPYC)."]}}